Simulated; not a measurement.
{"material": "amorphous C₇₂H₁₃N₈Si₇ at 3.075 g/cm³", "family": "covalent amorphous films", "design": {"base": "C", "second": "H", "second_percent": 13, "third": "N", "third_percent": 8, "fourth": "Si", "fourth_percent": 7, "packing": 99}, "nominal_atomic_percent": {"C": 72.0, "H": 13.0, "N": 8.0, "Si": 7.0}, "method": "One cell of this glass, which learned potentials quenched from the melt and DFT then relaxed. One cell's values scatter about the glass's. Springs hindered gas molecules from forming while it was hot, and where there is Si they also hinder any O from bonding to C or H. The density is an input. So fast a quench leaves far more dangling bonds than a real film has, and the composition may really crystallise or unmix. VASP then calculated the cells in r²SCAN+rVV10 at one k-point, without spin. A cell counts as relaxed if no force is over 0.15 eV/Å. A learned potential proposes how the ions follow a strain or a field, and directions in which it slides are pinned. That can leave one cell's modulus a fifth too high. The moduli are Voigt's averages, an upper bound. Neighbours are counted within 0.4 Å of the sum of their covalent radii but not across four-membered rings, and their means are over the atoms other than hydrogen. The mean bond length averages each kind of bond's median, and leaves out bonds to hydrogen. The formation energy is from the elements' crystals and molecules, whose runs had their own cutoff and k-meshes, with no correction. The electrons' responses are plain r²SCAN's. The spectrum is of independent electrons on a finer mesh, with the empty bands raised by HSE06's shift. The index is at 633 nm, from ε∞ in a finite field, with that spectrum's dispersion. A defect's absorption can pull a cell's index below √ε∞.", "check_against_measurements": {"summary": "Against measurements on deposited films, at their measured densities, this method's mean error, and its root-mean-square error in a change, were: Young's modulus 15% high and 31% (9 cases, and 4 with no value); index 31% high and 76% (10 cases, and 7 with no value); dielectric constant κ 4% low and 23% (13 cases, and 1 with no value). Over amorphous materials of all sorts, they were 1% high and 2% for 50 bond lengths, and 1% high and 13% for 53 coordination numbers. The index did no better than predicting no change. No formation energy or thermal conductivity was compared.", "properties": {"Young's modulus": {"bar": "missed, with an error in a change of 31%, against a bar of 22% and 143% for predicting no change", "least_change_taken_as_resolved": "37%"}, "dielectric constant κ": {"bar": "missed, with an error in a change of 23%, against a bar of 15% and 40% for predicting no change", "least_change_taken_as_resolved": "27%"}, "mean bond length": {"bar": "missed, with an error in a change of 2.7% among films, against a bar of 2% and 22% for predicting no change", "least_change_taken_as_resolved": "4%"}, "mean coordination number": {"bar": "missed, with an error in a change of 13% (15% among films), against a bar of 10% and 69% for predicting no change", "least_change_taken_as_resolved": "17%"}}, "failed": {"refractive index": "an error in a change of 76%, against a bar of 3.5% and 18% for predicting no change"}}, "atoms_in_the_cell": {"C": 78, "H": 13, "N": 9, "Si": 8}, "density_g_per_cm3": 3.075, "youngs_modulus_gpa": 508.49, "mean_coordination": 3.716, "mean_bond_length_angstrom": 1.563, "formation_energy_ev_per_atom": 0.314, "pressure_gpa": 16.585, "bulk_modulus_gpa": 315.199, "shear_modulus_gpa": 206.514, "hse06_gap_between_levels_at_gamma_ev": 0.327, "failures": ["It gave no response to a field. Its gap in r²SCAN is under 0.25 eV, which is too narrow for a finite field."], "structure_from_the_learned_potential": {"cubic_cell_side_angstrom": 8.889, "positions_angstrom": {"C": [[0.234, 4.735, 4.177], [7.762, 0.736, 1.224], [1.908, 2.583, 7.841], [2.868, 5.648, 2.349], [2.494, 8.398, 6.559], [2.249, 1.395, 2.468], [3.868, 8.62, 5.927], [2.325, 7.802, 1.206], [4.41, 5.205, 0.003], [1.288, 0.849, 3.483], [1.234, 3.815, 1.633], [1.984, 7.673, 4.505], [4.575, 1.157, 3.237], [0.488, 2.374, 8.309], [7.019, 6.865, 1.767], [0.619, 6.234, 1.11], [4.92, 1.206, 7.734], [2.168, 2.087, 6.427], [7.953, 7.724, 8.614], [8.827, 8.613, 1.679], [0.196, 4.859, 1.413], [3.835, 2.859, 0.39], [8.205, 8.224, 4.226], [7.609, 0.378, 8.548], [2.784, 1.852, 0.026], [1.271, 6.402, 8.534], [1.235, 8.88, 0.916], [6.868, 6.315, 5.057], [3.961, 6.519, 8.345], [6.838, 7.071, 7.99], [8.311, 7.28, 1.157], [5.952, 7.98, 7.454], [1.803, 6.721, 2.039], [6.759, 5.53, 1.947], [3.589, 0.641, 8.508], [6.188, 0.37, 7.892], [4.823, 7.596, 2.649], [1.327, 5.07, 7.815], [5.116, 3.736, 2.272], [4.173, 8.619, 3.321], [3.286, 4.243, 0.151], [4.42, 1.176, 6.243], [2.722, 4.325, 1.555], [0.317, 8.561, 3.122], [3.408, 2.042, 2.783], [0.179, 0.905, 6.279], [0.064, 0.971, 7.845], [2.237, 4.087, 8.044], [0.178, 7.359, 6.439], [6.069, 2.778, 2.147], [7.951, 6.812, 4.178], [8.449, 8.535, 5.77], [0.681, 2.472, 0.955], [8.235, 2.134, 1.462], [5.0, 7.63, 6.364], [6.039, 7.577, 5.229], [3.778, 3.213, 1.955], [2.005, 0.308, 4.606], [7.407, 3.128, 1.821], [6.078, 7.897, 2.031], [5.048, 2.583, 8.423], [1.755, 1.434, 1.125], [1.689, 0.726, 5.999], [7.123, 8.731, 5.111], [2.621, 7.173, 8.724], [6.472, 0.376, 1.878], [1.642, 7.159, 5.864], [5.53, 5.097, 2.67], [2.533, 8.499, 7.978], [5.693, 1.409, 2.302], [4.359, 6.145, 2.862], [4.211, 6.377, 6.793], [0.389, 7.52, 7.921], [1.067, 8.798, 8.347], [1.166, 7.206, 3.318], [3.298, 8.441, 4.469], [7.766, 4.533, 1.671], [0.133, 6.128, 3.774]], "H": [[4.678, 7.247, 8.711], [4.156, 6.144, 3.939], [1.564, 2.767, 5.842], [8.674, 3.11, 7.949], [5.946, 2.472, 0.14], [4.032, 0.267, 0.533], [4.845, 5.404, 0.946], [2.557, 5.345, 3.323], [3.265, 6.455, 6.304], [3.167, 8.275, 1.65], [6.786, 3.586, 7.071], [5.51, 7.655, 4.313], [7.475, 5.291, 8.678]], "N": [[3.498, 2.271, 6.056], [5.378, 3.391, 4.814], [2.59, 4.286, 4.756], [6.926, 1.234, 4.919], [0.604, 2.079, 3.859], [4.711, 5.09, 6.425], [0.382, 4.737, 6.805], [7.931, 3.964, 4.619], [6.949, 5.666, 7.88]], "Si": [[1.451, 5.248, 5.56], [7.968, 5.846, 6.469], [5.599, 4.281, 7.716], [5.371, 1.739, 4.807], [3.967, 3.834, 5.574], [1.429, 3.531, 3.521], [6.364, 4.671, 4.368], [8.295, 2.232, 5.067]]}}, "structure_relaxed_by_dft": {"cubic_cell_side_angstrom": 8.889, "positions_angstrom": {"C": [[0.249, 4.73, 4.219], [7.766, 0.738, 1.216], [1.902, 2.595, 7.816], [2.862, 5.641, 2.335], [2.491, 8.398, 6.564], [2.23, 1.415, 2.468], [3.873, 8.626, 5.936], [2.33, 7.806, 1.213], [4.398, 5.208, 8.883], [1.282, 0.835, 3.482], [1.224, 3.823, 1.621], [1.99, 7.665, 4.519], [4.577, 1.128, 3.216], [0.48, 2.383, 8.287], [7.013, 6.852, 1.761], [0.614, 6.244, 1.114], [4.929, 1.219, 7.752], [2.165, 2.088, 6.417], [7.961, 7.74, 8.627], [8.827, 8.619, 1.685], [0.19, 4.864, 1.41], [3.829, 2.876, 0.371], [8.197, 8.229, 4.236], [7.632, 0.395, 8.56], [2.774, 1.871, 0.018], [1.26, 6.409, 8.543], [1.234, 0.001, 0.93], [6.863, 6.322, 5.064], [3.959, 6.524, 8.34], [6.82, 7.096, 8.024], [8.315, 7.282, 1.161], [5.949, 8.002, 7.468], [1.802, 6.721, 2.043], [6.744, 5.514, 1.926], [3.585, 0.655, 8.516], [6.194, 0.395, 7.905], [4.816, 7.573, 2.633], [1.305, 5.076, 7.82], [5.111, 3.716, 2.287], [4.197, 8.593, 3.332], [3.277, 4.25, 0.126], [4.41, 1.168, 6.251], [2.71, 4.317, 1.538], [0.314, 8.551, 3.125], [3.436, 1.973, 2.728], [0.188, 0.893, 6.287], [0.072, 0.976, 7.842], [2.233, 4.099, 8.006], [0.196, 7.371, 6.438], [6.071, 2.767, 2.159], [7.956, 6.802, 4.177], [8.453, 8.534, 5.758], [0.66, 2.49, 0.93], [8.227, 2.139, 1.463], [5.005, 7.637, 6.37], [6.034, 7.59, 5.234], [3.784, 3.191, 1.923], [2.011, 0.297, 4.607], [7.408, 3.128, 1.845], [6.074, 7.878, 2.018], [5.049, 2.589, 8.426], [1.738, 1.47, 1.119], [1.692, 0.728, 5.997], [7.115, 8.729, 5.11], [2.62, 7.178, 8.727], [6.47, 0.363, 1.865], [1.654, 7.169, 5.882], [5.52, 5.081, 2.675], [2.531, 8.51, 7.986], [5.701, 1.393, 2.293], [4.352, 6.124, 2.857], [4.217, 6.384, 6.792], [0.385, 7.523, 7.925], [1.068, 8.807, 8.353], [1.165, 7.196, 3.328], [3.302, 8.43, 4.472], [7.762, 4.53, 1.686], [0.132, 6.126, 3.78]], "H": [[4.663, 7.253, 8.731], [4.152, 6.117, 3.939], [1.568, 2.752, 5.807], [8.652, 3.101, 7.901], [5.937, 2.497, 0.164], [4.027, 0.281, 0.548], [4.831, 5.382, 0.946], [2.547, 5.331, 3.311], [3.286, 6.439, 6.275], [3.187, 8.264, 1.646], [6.83, 3.594, 7.092], [5.48, 7.67, 4.329], [7.513, 5.331, 8.676]], "N": [[3.5, 2.268, 6.054], [5.387, 3.377, 4.828], [2.617, 4.286, 4.734], [6.921, 1.237, 4.93], [0.589, 2.055, 3.865], [4.751, 5.1, 6.416], [0.364, 4.749, 6.819], [7.925, 3.962, 4.651], [6.95, 5.697, 7.895]], "Si": [[1.472, 5.229, 5.578], [7.968, 5.866, 6.46], [5.626, 4.296, 7.717], [5.368, 1.727, 4.814], [3.979, 3.836, 5.585], [1.393, 3.518, 3.518], [6.358, 4.682, 4.396], [8.286, 2.229, 5.079]]}}, "run_times": ["melt and quenches on learned NEPs in LAMMPS, and an anneal on PET-MAD-S 1.6, 6 runs (108 to 114 atoms): 4,875 to 5,199 s each on 4 vCPUs (AMD EPYC).", "r²SCAN+rVV10 relaxation in VASP, 6 runs (108 to 114 atoms): 290 to 505 s each on 16 vCPUs (AMD EPYC, Intel Xeon).", "r²SCAN response to a field in VASP (113 atoms): 1,395 s on 16 vCPUs (AMD EPYC).", "r²SCAN+rVV10 force constants in VASP (113 atoms): 813 s on 16 vCPUs (AMD EPYC).", "r²SCAN+rVV10 elastic constants in VASP, 6 runs (108 to 114 atoms): 522 to 824 s each on 16 vCPUs (AMD EPYC).", "HSE06 levels in VASP, 4 runs (108 to 114 atoms): 100 to 426 s each on 16 vCPUs (AMD EPYC).", "r²SCAN optical spectrum in VASP, 4 runs (108 to 114 atoms): 331 to 432 s each on 16 vCPUs (AMD EPYC).", "r²SCAN response to a field in VASP, with no result, 3 runs: 46 to 1,865 s each on 16 vCPUs (AMD EPYC)."]}